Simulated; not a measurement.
{"formula": "Ba2Mn2TiSi2O9(PO4)", "space_group": "P-1", "property": "refractive index and optical absorption", "method": {"name": "r²SCAN+U by independent particles, moved to HSE06's gap, without excitons, local fields, phonons or spin–orbit coupling", "program": "dft", "known_error": "We have no test on magnets, and in our tests on 54 other crystals with direct gaps over 1.2 eV, it missed the refractive index measured below the gap by 3% on average."}, "notes": ["HSE06 can hold up moments and open a false gap in a compound that is really a metal, as many with one d electron or a mixed valence are.", "The onsets share the error of HSE06's gap. In our tests on 44 magnetic insulators of 3d metals, HSE06 missed the measured gap, mostly an edge of absorption, by 0.7 eV on average, and was usually too wide.", "Coordinates of k are in the reciprocal axes of the conventional cell.", "The remaining notes are on the crystal's structure and ground state.", "In our tests on oxides, the gap in r²SCAN with a U missed measured ones by 0.5 eV on average, and was about as often too wide as too narrow.", "r²SCAN+U can choose the wrong magnetic order, or give one to a crystal that really has none."], "caution": "Some of these results are doubtful; see the notes after them.", "values": {"refractive_index_at_long_wavelengths": 1.9, "electronic_permittivity": 3.61, "refractive_index_at_589_nm": 1.78, "refractive_index_at_589_nm_by_polarisation": {"nearly perpendicular to the bc plane": 1.3, "nearly perpendicular to the ab plane": 1.86, "at 7° from b": 2.17}, "birefringence_at_long_wavelengths": 0.146, "birefringence_at_589_nm": 0.869, "abbe_number": null, "onset_of_direct_absorption_at_1_per_μm_eV": 1.65, "onset_above_band_gap_eV": 0.05, "onset_of_direct_absorption_at_10_per_μm_eV": 1.99, "direct_absorption_at_589_nm_per_μm": 7.5, "efficiency_of_an_ideal_solar_cell_0.5_μm_thick_by_direct_absorption_percent": 27.1}, "structure": {"cell": {"a": 5.415, "b": 7.042, "c": 14.727, "alpha": 84.31, "beta": 88.05, "gamma": 89.78}, "sites": [["Ba", "2i", 0.2359, 0.3466, 0.6627], ["Ba", "2i", 0.2603, 0.1744, 0.3994], ["Mn", "1a", 0, 0, 0], ["Mn", "1c", 0, 0.5, 0], ["Mn", "2i", 0.4835, 0.2479, 0.9976], ["Ti", "2i", 0.2256, 0.798, 0.7975], ["Si", "2i", 0.2786, 0.4886, 0.1851], ["Si", "2i", 0.2809, 0.9309, 0.1889], ["P", "2i", 0.2509, 0.7198, 0.4782], ["O", "2i", 0.0241, 0.836, 0.4441], ["O", "2i", 0.0223, 0.392, 0.2232], ["O", "2i", 0.0266, 0.0118, 0.2299], ["O", "2i", 0.1313, 0.2592, 0.9571], ["O", "2i", 0.2232, 0.7796, 0.9172], ["O", "2i", 0.24, 0.6999, 0.5842], ["O", "2i", 0.2555, 0.5286, 0.4371], ["O", "2i", 0.281, 0.7021, 0.2177], ["O", "2i", 0.3011, 0.5027, 0.0722], ["O", "2i", 0.2999, 0.9693, 0.0759], ["O", "2i", 0.4752, 0.9914, 0.7671], ["O", "2i", 0.4803, 0.6141, 0.7719], ["O", "2i", 0.4844, 0.8349, 0.445]], "relaxed_in": "r²SCAN+U (U = 1.7 eV on Mn and 1.4 eV on Ti)", "starting_structure": "a calculated one from the Materials Project"}, "ground_state": {"method": "r²SCAN+U", "program": "dft", "energy_above_hull_meV_per_atom": 30, "magnetic_order": "ferromagnetic", "kind_of_order_is_decided_in_this_method": false}, "notes_on_the_results": {"notes": ["Every transition is moved up by 0.96 eV, which makes the least direct gap 1.60 eV, as in HSE06. That is also its band gap.", "The transition across r²SCAN+U's least direct gap, at the zone-boundary point k = (0.5, 0, 0.5), is forbidden or nearly so: its Kane energy 2|p|²/m is under 0.01 eV. No transition at that point up to 3.0 eV higher has a mean Kane energy of 1 eV.", "Some polarisation reaches 1 per μm at 1.61 eV, and at 3.74 eV all of them do, a spread of 2.13 eV. The first polarisation lies along b and the last nearly perpendicular to the ab plane, 85° apart.", "Up to 9 eV, the mean ε₂, smoothed by 0.1 eV, has 5 peaks, of which the lowest in energy and the most prominent are 1.4 at 2.0 eV, 0.64 at 3.5 eV, 0.76 at 4.4 eV and 1.7 at 6.6 eV.", "Light of 589 nm lies above the direct gap, so the index there is the real part of a complex one, which we haven't tested and which can change fast with the wavelength. The mean index doesn't rise from 656 nm to 486, where it is 2.18 and 1.88, so it has no Abbe number.", "The mean indices, the absorption, its onsets and the efficiency are from n and k averaged over the three principal polarisations, whose permittivities are the eigenvalues of the complex tensor. The electronic permittivity is the mean of those eigenvalues in the static limit, and so needn't be the mean index squared. At 589 nm the three polarisations have indices of 1.30, 1.86 and 2.17, and coefficients 4πk/λ of 15, 0.28 and 7.4 per μm. The onsets that are given for single polarisations are for linear ones, which needn't be these. Where the polarisations differ much, a real film or powder can be far from their mean, depending on its grains' size and orientation.", "Sunlight (AM1.5G) offers 25.6 mA/cm² above the band gap of 1.60 eV, of which a film 500 nm thick on a mirror, with no reflection at its front, absorbs 22.7. With only the radiative loss of a perfect absorber with that gap, a film's efficiency would be 27.1%. That is as uncertain as the absorption near the edge.", "The shift exceeds the gap that it corrects, so the strength of the absorption near the edge is uncertain. Where that absorption is strong, the index is uncertain too, even at long wavelengths. In a magnet one shift for all transitions is crude, and those within an ion's own shell, which colour many such crystals, are missing.", "The remaining notes are on the crystal's structure and ground state.", "The magnetic order is undecided, since the lowest states are too close to rank with confidence."]}, "run_times": {"this_property": ["HSE06 single point with band energies (42 atoms, 18 k-points, bands at 6 k-points, spin-polarised): 65 s on 32 vCPUs (AMD EPYC).", "r²SCAN+U single point with independent-particle optics (42 atoms, 80 k-points, 40-point k-mesh for the optics, 333 bands, k·p interpolation between the k-points, spin-polarised): 4.7 min on 16 vCPUs (AMD EPYC).", "r²SCAN+U single point with independent-particle optics (42 atoms, 80 k-points, 1 k-point for the optics, 103 empty bands, spin-polarised): 3.3 min on 16 vCPUs (AMD EPYC).", "Together these used 2.7 vCPU-hours."]}}